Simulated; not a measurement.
{"formula": "Cs2ZnGe3S8", "space_group": "P2_1/c", "property": "the gap and the moments in a hybrid functional", "method": {"name": "a hybrid functional, starting from the crystal as relaxed in r²SCAN+rVV10", "program": "dft", "settings": {"hybrid": "r2SCAN0"}, "run_in": "r²SCAN0", "as_run": ["The DFT code calculated the crystal as relaxed in r²SCAN+rVV10, with no atom moved, in r²SCAN0, which has 25% exact exchange at every range, with the rest of exchange and correlation from r²SCAN."], "in_general": "Bands and any moments are made self-consistent in the hybrid from the ground state's magnetic order, with atoms held and without spin–orbit coupling. The less a crystal screens, the more exact exchange it needs. In our tests against 125 nonmagnetic solids' measured gaps, HSE06 was mostly nearer where PBE0 gave under 5 eV, which averaged 0.5 too wide. PBE0 was nearer above. Beyond 6.5 eV both fell short. The DFT code gives the levels and the moments, and our own scripts find the band edges among them."}, "notes": ["The DFT code calculated the crystal as relaxed in r²SCAN+rVV10, with no atom moved, in r²SCAN0, which has 25% exact exchange at every range, with the rest of exchange and correlation from r²SCAN."], "values": {"band_gap_by_r²SCAN0_in_eV": 4.1}, "structure": {"cell": {"a": 7.254, "b": 16.974, "c": 15.147, "beta": 125.58}, "sites": [["Cs", "4e", 0.1738, 0.0588, 0.3909], ["Cs", "4e", 0.2118, 0.6523, 0.4404], ["Zn", "4e", 0.1977, 0.1462, 0.7375], ["Ge", "4e", 0.3107, 0.6467, 0.7697], ["Ge", "4e", 0.4689, 0.0217, 0.1966], ["Ge", "4e", 0.4718, 0.6843, 0.207], ["S", "4e", 0.1984, 0.6453, 0.8757], ["S", "4e", 0.1578, 0.5433, 0.6508], ["S", "4e", 0.157, 0.7501, 0.1521], ["S", "4e", 0.3261, 0.0333, 0.8474], ["S", "4e", 0.317, 0.2358, 0.3357], ["S", "4e", 0.3515, 0.1417, 0.12], ["S", "4e", 0.3463, 0.5638, 0.1297], ["S", "4e", 0.32, 0.1483, 0.6264]], "relaxed_in": "r²SCAN+rVV10", "starting_structure": "a calculated one from the Open Quantum Materials Database"}, "notes_on_the_results": {"notes": ["Band gap (r²SCAN0): 4.10 eV, indirect, from a point near k = (0.5, 0, −0.72) to Γ. The least direct gap is 4.18 eV, at Γ. r²SCAN+rVV10's own gap is 2.41 eV, and its least direct gap is 2.47 eV. Here k is in the reciprocal axes of the conventional cell."]}, "run_times": {"this_calculation": ["r²SCAN0 single point with band energies (56 atoms, 4 k-points, bands at 7 k-points): 2.8 min on 32 vCPUs (Intel Xeon)."]}}